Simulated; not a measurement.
{"formula": "InSbSe", "space_group": "Pm", "property": "spin–orbit splittings at the band edges", "method": {"name": "r²SCAN with spin–orbit coupling", "program": "dft", "known_error": "In our tests on 11 semiconductors with no atom heavier than tellurium, r²SCAN's split-off energies were typically 5% under the measured ones (in Carrier and Wei, arXiv:cond-mat/0403409), while its gaps are usually too narrow, and its spin splittings have had only one test against measurement (Sakano et al., arXiv:1205.3005)."}, "notes": ["The bands, and so the gap, were made self-consistent with spin–orbit coupling, with no atom moved.", "Coordinates of k are in the reciprocal axes of the conventional cell.", "The remaining notes are on the crystal's structure and ground state.", "Without spin–orbit coupling, a narrow gap in r²SCAN+rVV10 of a compound of Sb, Te, Hg or Tl can be too wide as well as too narrow."], "structure": {"cell": {"a": 6.799, "b": 4.073, "c": 7.56, "beta": 106.9}, "sites": [["In", "1a", 0, 0, 0], ["In", "1b", 0.4662, 0.5, 0.0224], ["Sb", "1a", 0.2001, 0, 0.3854], ["Sb", "1b", 0.4986, 0.5, 0.401], ["Se", "1a", 0.5966, 0, 0.8639], ["Se", "1b", 0.0806, 0.5, 0.8069]], "relaxed_in": "r²SCAN+rVV10", "starting_structure": "a calculated one from the Alexandria database"}, "values": {"r²SCAN_gap_without_the_coupling_eV": 1.08, "r²SCAN_gap_with_the_coupling_eV": 1.03, "valence_top_at": "near k = (0.5, 0.02, 0)", "conduction_bottom_at": "near k = (0.03, 0, 0)", "valence_spin_splitting_meV": 30, "valence_spin_splitting_coefficient_α_eV_Å": 0.46, "conduction_spin_splitting_meV": 26, "conduction_spin_splitting_coefficient_α_eV_Å": 0.54}, "ground_state": {"method": "r²SCAN+rVV10", "program": "dft", "energy_above_hull_meV_per_atom": 28, "magnetic_order": "none"}, "notes_on_the_results": {"notes": ["Without the coupling, the valence edge at the zone-boundary point k = (0.5, 0, 0) has three levels within 798 meV. With it, the second pair of levels there lies 660 meV lower than the first, and the third 1.03 eV lower. The closest fit to one threefold level has a split-off energy of 467 meV. That doesn't count as a value, since levels so far apart may be unrelated, and fit by chance.", "Without the coupling, the conduction edge isn't a threefold level that lies clear of the other bands, so it gets no split-off energy.", "Spins at the valence edge: the band's two branches lie 30 meV apart. The edge lies 0.036 Å⁻¹ from the zone-boundary point k = (0.5, 0, 0), where time reversal makes them meet, and 8.5 meV higher than the band there. Near that point they part by 2αk, with a linear coefficient α of 0.46 eV Å along [0 1 0], 0.16 roughly along [1 0 −3], and next to nothing at right angles to both. The spins keep mostly to one axis, roughly along [2 0 1]. Their component along it makes up 90% of their squared length, with each direction of k weighted by its splitting squared.", "Spins at the conduction edge: the band's two branches lie 26 meV apart. The edge lies 0.025 Å⁻¹ from Γ, where time reversal makes them meet, and 6.7 meV lower than the band there. Near Γ they part by 2αk, with a linear coefficient α of 0.54 eV Å roughly along [1 0 0], 0.46 along [0 1 0], and next to nothing at right angles to both. The spins circle round the point at right angles to k, in Rashba's pattern. Their component along any one axis makes up at most 59% of their squared length, with each direction of k weighted by its splitting squared."]}, "run_times": {"this_property": ["r²SCAN single point, 2 runs (6 atoms): 4 s (50 k-points) and 21 s (200 k-points) on 4 vCPUs (AMD EPYC).", "r²SCAN single point with band energies, 2 runs (6 atoms, 50 k-points): 17 s (bands at 103 k-points) and 17 s (bands at 32 k-points) on 4 vCPUs (AMD EPYC).", "r²SCAN+SOC single point with band energies (6 atoms, 50 k-points, with a search for the band edges): 3.5 min on 16 vCPUs (AMD EPYC).", "Together these used 61 vCPU-minutes."]}}